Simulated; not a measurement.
{"formula": "Ba2Ni(BO3)2", "space_group": "C2/m", "property": "relaxed structure and formation energy", "method": {"name": "r²SCAN+U (U = 2.4 eV on Ni)", "program": "dft", "known_error": "On oxides and halides with a U in our tests, it missed measured formation enthalpies by 0.03 eV per atom and volumes by 1% on average. Its competing phases and elements may have used any of our builds. Put on one zero, their energies agreed within 0.13 meV per atom in nine of ten, but about one magnetic run in fifty ended in another state."}, "notes": ["A learned potential took the relaxation's first steps, and DFT finished it. No distortion of lower symmetry was looked for, except any that an order of spins or orbitals brings, so the crystal may be unstable against one.", "The hull is built from a list of measured and predicted phases of these elements, in the same method. Most of those were relaxed by a learned potential and then loosely by DFT, which in a few left the potential's cell as it was.", "The energies of the metals with a U, and of O₂, F₂ and Cl₂, each have a shift that is fitted to measured formation enthalpies.", "A label such as O1 counts that element's sites, in the structure's order.", "The formation energy is relative to bcc Ba, Ni's fitted energy, α-rhombohedral B and O₂'s fitted energy.", "Our list of phases has no other structure of this formula, so none was compared.", "Its gap is called direct or indirect in the zone of the magnetic cell, which is twice as large as the crystal's primitive cell and folds its bands.", "In our tests on oxides of divalent Mn or Ni, the gap in r²SCAN with a U was mostly too narrow, by up to 1.8 eV.", "r²SCAN+U can choose the wrong magnetic order, or give one to a crystal that really has none."], "values": {"formation_energy_eV_per_atom": -2.723, "energy_above_hull_meV_per_atom": 5, "band_gap_eV": 3.86, "gap_is_direct": false, "least_direct_gap_eV": 4.02, "density_g_per_cm3": 5.5, "volume_Å3_per_atom": 12.38, "magnetic_order": "antiferromagnetic", "kind_of_order_is_decided_in_this_method": true, "net_moment_μB_per_formula_unit": 0.0, "dimensions_of_bonding": 3, "is_polar": false, "nearest_neighbours_Å": {"B–O": 1.38, "Ni–O": 2.1, "Ba–O": 2.72}, "neighbours": {"Ba": "10 O at 2.72 to 3.17 Å [2 more O at 3.48 Å]", "Ni": "6 O (4 at 2.10 and 2 at 2.17 Å) [NiO₆ octahedron]", "B": "3 O (1 at 1.38 and 2 at 1.39 Å)", "O1": "1 B at 1.38 Å, 1 Ni at 2.17 Å (B–O–Ni 155°) and 4 Ba (2 at 2.74, 1 at 3.11 and 1 at 3.17 Å)", "O2": "1 B at 1.39 Å, 1 Ni at 2.10 Å (B–O–Ni 137°) and 3 Ba (1 at 2.72, 1 at 2.73 and 1 at 2.90 Å)"}, "shortest_distances_of_other_pairs_Å": {"Ba–B": 3.06, "Ba–Ni": 3.48, "Ba–Ba": 3.6}, "lowest_mixture_of_other_formulas": [{"formula": "Ba3(BO3)2", "space_group": "C2/c", "share_of_atoms": 0.5, "formation_energy_eV_per_atom": -3.107, "structure_is_from": "our own calculations"}, {"formula": "BaB2O4", "space_group": "P2_1/c", "share_of_atoms": 0.318, "formation_energy_eV_per_atom": -2.987, "structure_is_from": "our own calculations"}, {"formula": "NiO", "space_group": "Fm-3m", "share_of_atoms": 0.182, "formation_energy_eV_per_atom": -1.234, "structure_is_from": "the Materials Project"}], "energy_above_that_mixture_meV_per_atom": 5}, "structure": {"cell": {"a": 9.321, "b": 5.301, "c": 6.242, "beta": 117.97}, "sites": [["Ba", "4i", 0.218, 0, 0.6741], ["Ni", "2a", 0, 0, 0], ["B", "4i", 0.4189, 0, 0.2271], ["O", "4i", 0.2631, 0, 0.2012], ["O", "8j", -0.002, 0.2741, 0.2409]], "relaxed_in": "r²SCAN+U (U = 2.4 eV on Ni)", "before_relaxation": {"source": "a calculated one from the Open Quantum Materials Database", "space_group": "C2/m", "cell": {"a": 9.393, "b": 5.272, "c": 6.218, "beta": 117.78}, "sites": [["Ba", "4i", 0.2144, 0, 0.6754], ["Ni", "2a", 0, 0, 0], ["B", "4i", 0.4246, 0, 0.2253], ["O", "4i", 0.2665, 0, 0.1869], ["O", "8j", 0.0056, 0.2719, 0.2452]]}}, "notes_on_the_results": {"notes": ["Through its 10 O, Ba shares faces with 3 Ba and 2 Ni, edges with 2 Ba, 2 Ni and 3 B, and corners with 8 Ba and 4 B. Through its 6 O, Ni shares faces with 4 Ba, edges with 4 Ba, and corners with 6 B. Through its 3 O, B shares edges with 3 Ba, and corners with 4 Ba and 3 Ni.", "The BaB₂O₄ in the mixture lies 8 meV per atom below a measured form, which is in space group R3c (COD 2015570).", "Occupations of the d shells' natural orbitals, out of 1 for each spin, with U = 2.4 eV on Ni: Ni, majority 1.00 × 4, 0.99 and minority 1.00 × 3, 0.13, 0.10."]}, "run_times": {"relaxation_and_ground_state": ["The learned potential PET-OMat, first guess at the structure, which DFT may not use (11 atoms): 15 s on 4 vCPUs (AMD EPYC).", "r²SCAN+U single point, 11 runs: from 8 s (11 atoms, 48 k-points, light settings) to 18 s (22 atoms, 24 k-points, spin-polarised, light settings) on 4 vCPUs (AMD EPYC), summing to 2.5 min.", "r²SCAN+U single point (22 atoms, 144 k-points, spin-polarised): 27 s on 16 vCPUs (AMD EPYC).", "r²SCAN+U relaxation, 3 runs (11 atoms, spin-polarised): from 9 s (72 k-points, 4 steps) to 16 s (288 k-points, 2 steps) on 16 vCPUs (AMD EPYC), summing to 37 s.", "r²SCAN+U single point with band energies, 2 runs (22 atoms, 144 k-points, spin-polarised): 30 s (bands at 51 k-points) and 41 s (bands at 146 k-points) on 16 vCPUs (AMD EPYC).", "Together these used 47 vCPU-minutes."]}}